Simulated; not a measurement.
{"formula": "Au5Zn4Ga", "space_group": "P4/mmm", "property": "relaxed structure and formation energy", "method": {"name": "r²SCAN", "program": "dft", "known_error": "On alloys and other crystals with few anions or none in our tests, it missed measured formation enthalpies by 0.05 eV per atom and volumes by 1.5% on average. Its competing phases and elements may have used any of our builds. Put on one zero, their energies agreed within 0.13 meV per atom in nine of ten, but about one magnetic run in fifty ended in another state."}, "notes": ["The values with spin–orbit coupling rest on a further run, with no atom moved. All the others leave it out.", "The hull is built from a list of measured and predicted phases of these elements, in the same method. Most of those were relaxed by a learned potential and then loosely by DFT, which in a few left the potential's cell as it was.", "In our tests the cohesive energies of 22 transition metals missed by 0.4 eV per atom on average, and a compound carries its elements' errors in proportion.", "The states at the Fermi level are averaged over about 0.1 eV.", "A label such as Au1 counts that element's sites, in the structure's order.", "The formation energy is relative to fcc Au, hcp Zn and α-Ga.", "Our list of phases has no other structure of this formula, so none was compared."], "structure": {"cell": {"a": 3.151, "c": 16.029}, "sites": [["Au", "1a", 0, 0, 0], ["Au", "2g", 0, 0, 0.196], ["Au", "2g", 0, 0, 0.3921], ["Zn", "2h", 0.5, 0.5, 0.0976], ["Zn", "2h", 0.5, 0.5, 0.2934], ["Ga", "1d", 0.5, 0.5, 0.5]], "relaxed_in": "r²SCAN", "before_relaxation": {"source": "a calculated one from the Alexandria database", "space_group": "P4/mmm", "cell": {"a": 3.191, "c": 16.255}, "sites": [["Au", "1a", 0, 0, 0], ["Au", "2g", 0, 0, 0.1954], ["Au", "2g", 0, 0, 0.3917], ["Zn", "2h", 0.5, 0.5, 0.0973], ["Zn", "2h", 0.5, 0.5, 0.2929], ["Ga", "1d", 0.5, 0.5, 0.5]]}}, "values": {"formation_energy_eV_per_atom": -0.176, "energy_above_hull_meV_per_atom": 53, "cohesive_energy_eV_per_atom": 2.76, "band_gap_eV": 0.0, "states_at_fermi_level_per_eV_per_atom": 0.22, "unenhanced_sommerfeld_coefficient_mJ_per_K2_per_mol_of_atoms": 0.53, "density_g_per_cm3": 13.73, "volume_Å3_per_atom": 15.91, "magnetic_order": "none", "formation_energy_with_spin_orbit_eV_per_atom": -0.181, "band_gap_with_spin_orbit_eV": 0.0, "states_at_fermi_level_with_spin_orbit_per_eV_per_atom": 0.23, "dimensions_of_bonding": 3, "is_polar": false, "nearest_neighbours_Å": {"Au–Zn": 2.72, "Au–Ga": 2.82}, "neighbours": {"Au1": "8 Zn at 2.72 Å and 6 Au (2 at 3.14 and 4 at 3.15 Å)", "Au2": "8 Zn (4 at 2.72 and 4 at 2.73 Å) and 6 Au (2 at 3.14 and 4 at 3.15 Å)", "Au3": "4 Zn at 2.73 Å, 4 Ga at 2.82 Å and 5 Au (1 at 3.14 and 4 at 3.15 Å)", "Zn1": "8 Au (4 at 2.72 and 4 at 2.73 Å) and 6 Zn (1 at 3.13, 1 at 3.14 and 4 at 3.15 Å)", "Zn2": "8 Au (4 at 2.72 and 4 at 2.73 Å) and 5 Zn (1 at 3.14 and 4 at 3.15 Å)", "Ga": "8 Au at 2.82 Å and 4 Ga at 3.15 Å"}, "shortest_distances_of_other_pairs_Å": {"Zn–Ga": 3.31}, "lowest_mixture_of_other_formulas": [{"formula": "AuZn", "space_group": "P2_13", "share_of_atoms": 0.8, "formation_energy_eV_per_atom": -0.232, "structure_is_by_analogy": true}, {"formula": "AuGa", "space_group": "Pnma", "share_of_atoms": 0.2, "formation_energy_eV_per_atom": -0.219, "structure_is_from": "the Materials Project"}], "energy_above_that_mixture_meV_per_atom": 53}, "notes_on_the_results": {"notes": ["DFT reaches this structure both by itself and after a learned potential has taken the relaxation's first steps. No distortion of lower symmetry was looked for, except any that an order of spins or orbitals brings, so the crystal may be unstable against one.", "The AuZn in the mixture lies 10 meV per atom below a measured form, which is in space group Pm-3m (COD 1510322).", "No lower state came from starting with parallel spins."]}, "run_times": {"relaxation_and_ground_state": ["The learned potential PET-MAD, first guess at the structure, which DFT may not use (10 atoms): 11 s on 4 vCPUs (Intel Xeon).", "r²SCAN single point, 6 runs (10 atoms): from 9 s (256 k-points, light settings) to 16 s (576 k-points) on 4 vCPUs (AMD EPYC), summing to 77 s.", "r²SCAN relaxation, 2 runs (10 atoms): 15 s (256 k-points, 11 steps) and 16 s (324 k-points, 12 steps) on 16 vCPUs (AMD EPYC).", "r²SCAN relaxation (10 atoms, 98 k-points, 7 steps): 15 s on 4 vCPUs (AMD EPYC).", "r²SCAN single point with band energies (10 atoms, 324 k-points, bands at 162 k-points): 9 s on 16 vCPUs (AMD EPYC).", "r²SCAN single point with density of states (10 atoms, 162 k-points, 1,296-point k-mesh for the density of states): 17 s on 4 vCPUs (AMD EPYC).", "r²SCAN+SOC single point with density of states (10 atoms, 162 k-points, 1,296-point k-mesh for the density of states): 22 s on 16 vCPUs (AMD EPYC).", "Together these used 25 vCPU-minutes."]}}